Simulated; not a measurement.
{"formula": "Zn2Ga5Sn", "space_group": "Immm", "property": "relaxed structure and formation energy", "method": {"name": "r²SCAN", "program": "dft", "known_error": "On alloys and other crystals with few anions or none in our tests, it missed measured formation enthalpies by 0.05 eV per atom and volumes by 1.5% on average. Its competing phases and elements may have used any of our builds. Put on one zero, their energies agreed within 0.13 meV per atom in nine of ten, but about one magnetic run in fifty ended in another state."}, "notes": ["The values with spin–orbit coupling rest on a further run, with no atom moved. All the others leave it out.", "The hull is built from a list of measured and predicted phases of these elements, in the same method. Most of those were relaxed by a learned potential and then loosely by DFT, which in a few left the potential's cell as it was.", "The states at the Fermi level are averaged over about 0.1 eV.", "A label such as Ga1 counts that element's sites, in the structure's order.", "The formation energy is relative to hcp Zn, α-Ga and grey Sn.", "Our list of phases has no other structure of this formula, so none was compared.", "r²SCAN puts grey tin, the reference for Sn, about 0.1 eV per atom too far below white tin, the metal (against the real difference in Mehl et al., arXiv:2010.07168). So a metal's formation energy can be about 0.1 eV too high for each Sn atom, as our fit to measured intermetallics also finds, with a wide scatter. That changes its energy above the hull only where elemental Sn is a competing phase."], "caution": "Some of these results are doubtful; see the notes after them.", "structure": {"cell": {"a": 3.92, "b": 7.914, "c": 9.548}, "sites": [["Zn", "4i", 0, 0, 0.2688], ["Ga", "2a", 0, 0, 0], ["Ga", "8l", 0, 0.3025, 0.3592], ["Sn", "2d", 0.5, 0, 0.5]], "relaxed_in": "r²SCAN", "before_relaxation": {"source": "a calculated one from the Alexandria database", "space_group": "Immm", "cell": {"a": 4.138, "b": 6.499, "c": 12.067}, "sites": [["Zn", "4i", 0, 0, 0.2234], ["Ga", "2a", 0, 0, 0], ["Ga", "8l", 0, 0.2757, 0.3791], ["Sn", "2d", 0.5, 0, 0.5]]}}, "values": {"formation_energy_eV_per_atom": 0.126, "energy_above_hull_meV_per_atom": 126, "cohesive_energy_eV_per_atom": 2.42, "band_gap_eV": 0.0, "states_at_fermi_level_per_eV_per_atom": 0.35, "unenhanced_sommerfeld_coefficient_mJ_per_K2_per_mol_of_atoms": 0.82, "density_g_per_cm3": 6.71, "volume_Å3_per_atom": 18.51, "magnetic_order": "none", "formation_energy_with_spin_orbit_eV_per_atom": 0.127, "band_gap_with_spin_orbit_eV": 0.0, "states_at_fermi_level_with_spin_orbit_per_eV_per_atom": 0.35, "dimensions_of_bonding": 3, "is_polar": false, "nearest_neighbours_Å": {"Zn–Ga": 2.54, "Zn–Sn": 2.95}, "neighbours": {"Zn": "7 Ga (2 at 2.54, 1 at 2.57 and 4 at 2.79 Å) and 2 Sn at 2.95 Å", "Ga1": "2 Zn at 2.57 Å (180° apart) and 8 Ga at 2.84 Å", "Ga2": "3 Zn (1 at 2.54 and 2 at 2.79 Å), 6 Ga at 2.69 to 3.13 Å and 2 Sn at 3.37 Å", "Sn": "4 Zn at 2.95 Å and 8 Ga at 3.37 Å"}, "shortest_distances_of_other_pairs_Å": {"Zn–Zn": 3.92, "Sn–Sn": 3.92}, "lowest_mixture_of_other_formulas": [{"formula": "Ga", "share_of_atoms": 0.625}, {"formula": "Zn", "share_of_atoms": 0.25}, {"formula": "Sn", "share_of_atoms": 0.125}], "energy_above_that_mixture_meV_per_atom": 126}, "notes_on_the_results": {"notes": ["DFT reaches this structure both by itself and after a learned potential has taken the relaxation's first steps. No distortion of lower symmetry was looked for, except any that an order of spins or orbitals brings, so the crystal may be unstable against one.", "The crystal's relaxation moved far from the starting structure.", "No moments survive from a start with parallel spins."]}, "run_times": {"relaxation_and_ground_state": ["The learned potential PET-MAD, first guess at the structure, which DFT may not use (8 atoms): 13 s on 4 vCPUs (AMD EPYC).", "r²SCAN single point, 5 runs (8 atoms): from 10 s (72 k-points, spin-polarised) to 27 s (640 k-points) on 4 vCPUs (Intel Xeon), summing to 81 s.", "r²SCAN relaxation, 2 runs (8 atoms): 12 s (288 k-points, 6 steps) and 35 s (640 k-points, 8 steps) on 16 vCPUs (Intel Xeon).", "r²SCAN relaxation, 2 runs (8 atoms): 23 s (135 k-points, 4 steps) and 31 s (120 k-points, 12 steps) on 4 vCPUs (Intel Xeon).", "r²SCAN single point with band energies (8 atoms, 288 k-points, bands at 282 k-points): 20 s on 16 vCPUs (Intel Xeon).", "r²SCAN single point with density of states (8 atoms, 135 k-points, 1,080-point k-mesh for the density of states): 21 s on 4 vCPUs (Intel Xeon).", "r²SCAN+SOC single point with density of states (8 atoms, 135 k-points, 1,080-point k-mesh for the density of states): 43 s on 16 vCPUs (Intel Xeon).", "Together these used 41 vCPU-minutes."]}}